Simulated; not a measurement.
{"formula": "BaZrF6", "space_group": "R-3m", "property": "band gap", "method": {"name": "HSE06, without phonons or spin–orbit coupling, but for the values that name the coupling", "program": "dft"}, "notes": ["Coordinates of k are in the reciprocal axes of the conventional cell."], "values": {"band_gap_eV": 8.79, "gap_type": "direct", "valence_top_at": "Γ", "conduction_bottom_at": "Γ", "least_direct_gap_eV": 8.79, "band_gap_with_spin_orbit_eV": 8.78}, "structure": {"cell": {"a": 7.546, "c": 7.553}, "sites": [["Ba", "3a", 0, 0, 0], ["Zr", "3b", 0, 0, 0.5], ["F", "18h", 0.1207, 0.8793, 0.6655]], "relaxed_in": "r²SCAN", "starting_structure": "a calculated one from the Alexandria database"}, "ground_state": {"method": "r²SCAN", "program": "dft", "energy_above_hull_meV_per_atom": 45, "band_gap_eV": 7.26, "magnetic_order": "none"}, "notes_on_the_results": {"notes": ["The conduction bands are as low at the zone-boundary point k = (0.5, 0.5, 0), to within 0.01 eV.", "The gap with spin–orbit coupling is HSE06's, less the 0.01 eV that the coupling takes from the gap in r²SCAN on this structure.", "The remaining notes are on the crystal's structure and ground state.", "The crystal lies 45 meV per atom above another structure of this formula, a measured one (COD 2106543) in space group P2_1/c."], "on_the_method": {"known_error": "In our tests on 19 halides to which it gave over 6 eV, HSE06 was 2 eV narrower than the measured gap on average."}}, "run_times": {"this_property": ["HSE06 single point with band energies (8 atoms, 54 k-points, bands at 4 k-points): 10 s on 16 vCPUs (AMD EPYC).", "r²SCAN+SOC single point with band energies (8 atoms, 108 k-points, with a search for the band edges over many further k-points): 7 s on 16 vCPUs (AMD EPYC).", "Together these used 4.5 vCPU-minutes.", "Of these, the runs added for a study of the band edges with spin–orbit coupling (methods run: r²SCAN+SOC) used 1.9 vCPU-minutes.", "A calculation may also rest on runs that weren't added for it."]}}